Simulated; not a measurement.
{"material": "amorphous C₆₁H₃₉ at 1.654 g/cm³", "nominal_atomic_percent": {"C": 61.0, "H": 39.0}, "how_its_cells_were_made": "Learned potentials (NEPs) cooled 6 melts of about 139 atoms (starting temperature 4000 K) at 8.8 to 35 K/ps, at the stated density. Of several coolings of each, the amorphous one of lowest energy was annealed by the learned potential PET-MAD. The amorphous ones were 5 from NEP89. VASP, in r²SCAN+rVV10 without spin, then relaxed each glass's atoms at 0 K. Springs hindered gas molecules from forming while it was hot. The density is an input. So fast a quench leaves far more dangling bonds than a real film has, and the composition may really crystallise or unmix.", "remarks": ["Some of these results are doubtful; see the notes after them."], "cell": "Number 3 of 5. One cell's values scatter about the glass's.", "atoms_in_the_cell": {"C": 84, "H": 54}, "structure": {"method": "A learned potential's quench, last relaxed in r²SCAN+rVV10 by our DFT code.", "cubic_cell_side_angstrom": 10.22, "positions_angstrom": {"C": [[3.41, 7.7, 2.86], [2.49, 2.49, 6.31], [3.55, 8.37, 7.26], [3.96, 7.59, 1.57], [9.43, 8.24, 5.0], [3.24, 3.56, 1.1], [1.47, 1.41, 6.66], [8.52, 3.32, 9.56], [2.59, 1.43, 2.35], [3.62, 6.15, 6.44], [7.11, 8.39, 8.09], [6.49, 0.18, 5.1], [1.31, 0.62, 2.37], [7.75, 4.06, 0.41], [5.71, 8.37, 8.75], [9.54, 8.72, 9.09], [9.97, 10.19, 9.12], [1.48, 6.45, 2.09], [8.13, 6.69, 3.08], [8.63, 0.94, 7.21], [5.95, 2.48, 0.12], [1.92, 10.15, 6.78], [4.21, 3.98, 1.96], [0.36, 4.69, 0.15], [10.2, 7.41, 4.18], [0.11, 6.1, 2.13], [2.93, 7.46, 6.33], [10.02, 0.37, 0.34], [2.31, 3.81, 5.5], [2.5, 3.73, 3.91], [5.8, 0.84, 6.23], [9.75, 5.32, 1.11], [2.15, 7.15, 3.15], [8.1, 8.42, 9.23], [9.0, 0.94, 8.51], [8.82, 2.83, 4.17], [2.19, 6.09, 0.94], [3.39, 6.73, 0.66], [8.84, 10.14, 6.17], [2.2, 2.69, 1.6], [8.33, 1.76, 9.66], [2.87, 4.09, 9.93], [1.37, 7.41, 4.35], [4.68, 7.77, 7.85], [0.63, 1.79, 3.14], [0.78, 9.96, 1.27], [8.11, 8.54, 4.64], [3.38, 4.76, 6.19], [5.87, 0.19, 3.88], [0.28, 7.81, 9.04], [6.19, 5.4, 2.33], [5.44, 4.19, 7.51], [3.96, 0.93, 2.47], [3.65, 2.58, 6.97], [1.72, 5.0, 0.14], [8.34, 5.04, 1.2], [6.81, 1.5, 9.66], [8.64, 5.52, 6.34], [3.08, 9.71, 7.38], [8.59, 1.48, 2.07], [10.16, 4.32, 7.93], [9.5, 2.4, 2.88], [5.67, 5.51, 7.78], [9.94, 9.19, 5.91], [9.02, 1.2, 0.67], [4.56, 0.72, 3.66], [3.96, 3.95, 3.47], [4.74, 6.45, 7.35], [9.55, 6.71, 3.14], [9.99, 3.73, 9.35], [1.91, 2.58, 3.09], [0.88, 0.46, 3.77], [7.47, 8.13, 0.15], [7.77, 9.77, 5.31], [1.83, 7.94, 5.61], [6.38, 3.68, 0.63], [7.54, 5.72, 2.2], [4.26, 3.86, 6.84], [6.0, 7.8, 10.19], [9.09, 5.31, 7.57], [1.11, 9.12, 6.15], [7.41, 7.67, 3.8], [5.55, 4.43, 1.58], [5.15, 8.39, 1.11]], "H": [[5.62, 5.93, 3.08], [0.74, 0.0, 8.66], [2.54, 3.28, 9.27], [1.33, 2.58, 0.95], [7.95, 8.1, 1.12], [6.1, 0.45, 7.19], [4.51, 0.71, 1.56], [3.97, 1.0, 4.53], [6.52, 5.8, 8.38], [4.62, 3.23, 3.96], [8.0, 3.53, 3.98], [3.68, 4.62, 9.44], [7.58, 1.89, 2.09], [4.02, 1.88, 7.7], [4.73, 0.68, 6.14], [5.43, 9.42, 8.92], [0.63, 1.44, 5.97], [9.54, 3.31, 4.84], [5.79, 8.62, 1.96], [8.41, 1.97, 4.69], [8.65, 5.86, 8.4], [6.42, 10.06, 3.02], [0.08, 6.75, 9.11], [7.91, 1.7, 6.92], [8.0, 3.58, 8.62], [3.91, 8.3, 3.62], [6.07, 3.4, 7.9], [4.93, 2.19, 0.29], [1.3, 4.2, 5.65], [1.32, 8.1, 8.93], [9.05, 5.0, 5.49], [1.63, 9.57, 0.69], [7.85, 6.23, 6.13], [4.25, 4.92, 3.86], [0.93, 4.77, 7.85], [6.35, 7.78, 3.67], [0.37, 2.81, 9.38], [7.28, 7.53, 7.44], [6.48, 1.41, 8.62], [4.77, 9.35, 0.76], [1.04, 1.72, 7.62], [8.53, 0.52, 2.61], [0.01, 10.05, 3.87], [1.95, 4.61, 3.57], [5.89, 6.71, 10.2], [3.86, 6.57, 9.92], [6.63, 0.51, 10.09], [7.22, 9.25, 7.45], [5.96, 1.92, 6.21], [9.7, 3.29, 2.28], [3.67, 0.16, 7.99], [0.34, 9.05, 1.72], [10.12, 3.5, 7.21], [1.64, 0.35, 4.52]]}}, "density": {"method": "It's an input.", "g_per_cm3": 1.65}, "pressure": {"method": "The static pressure at that density, in r²SCAN+rVV10 by our DFT code.", "known_error": "It was within 1.5 GPa of VASP's in 19 films. It depends on the quench, and isn't a prediction of a deposited film's stress.", "gpa": 1.1}, "thermal_conductivity": {"method": "Calculated by the harmonic theory of Allen and Feldman, in r²SCAN+rVV10 without spin, by our plane-wave PAW DFT code. That relaxed the cell's atoms again at its volume, to 0.003 eV/Å, and found its force constants by perturbation theory, at 500 eV and the k-point (¼, ¼, ¼). They were interpolated to 4×4×4 wavevectors. The long-ranged forces of the Born charges are left out in this cell, where the filled and empty levels at that k-point, which may be a defect's, lie within 0.5 eV, and the levels there are smeared by 0.05 eV. A mode's diffusivity sums its couplings to the others by the heat flux, and we gave that sum's delta function a Gaussian's standard deviation of 2.5 meV, which is four spacings of the lower half of the modes. The modes have Bose–Einstein statistics, and the structure is frozen at every temperature. Anharmonicity, the long free paths of sound waves, any electrons' heat and a film's interfaces are left out.", "known_error": "It failed its check, and can read far too low. For 17 films of silicon nitride, silicon and carbon at room temperature, it gave a median 0.7 of the measured value, and 0.4 to 1.0 for eight in ten. It told them apart no better than one constant does. Hydrogenated silicon came out at a third of the measured value, and a bulk diamond-like carbon at under a tenth. Three carbon films read 0.8 to 1.5 at room temperature, and 0.4 to 0.9 at 100 K.", "at_300_k_w_per_m_k": 0.819, "along_x_y_and_z_at_300_k_w_per_m_k": [0.954, 0.839, 0.665], "by_temperature_w_per_m_k": {"100 K": 0.32, "150 K": 0.482, "200 K": 0.616, "250 K": 0.727, "300 K": 0.819, "400 K": 0.959, "500 K": 1.05, "600 K": 1.12}}, "notes_on_the_results": {"remarks": ["1 of the 6 melts ended with crystallites or stacked layers, and is left out.", "The cells together hold free molecules, which a real film might lose: 1 C3H6."]}, "run_times": ["r²SCAN+rVV10 relaxation, perturbation theory and Allen–Feldman sums in our DFT code (138 atoms): 673 s on 16 vCPUs (AMD EPYC)."]}